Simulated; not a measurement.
{"formula": "Ba3GaAs", "space_group": "C2/m", "property": "electric field gradients and quadrupole couplings", "method": {"name": "r²SCAN+rVV10", "program": "dft", "known_error": "In our tests on 74 crystals, none a known magnet or with a U, 83 quadrupole couplings lay typically 10% from the measured ones, but small ones can be far off, and in four salts with nearly degenerate d orbitals Fe's Mössbauer splittings were mostly 1.6 to 3 times too large."}, "notes": ["The gradients are for atoms at rest. Vzz is the tensor's principal value of largest size. A coupling is the size of eQVzz/h, for the isotope's tabulated quadrupole moment Q (Stone, IAEA, INDC(NDS)-0833, 2021). A site's number counts its element's sites in the structure's order.", "The gradients are those of the magnetic state, whose order, uneven filling of the orbitals or slight distortion can give a site a gradient or an asymmetry that the structure's symmetry forbids. Where it makes a site's atoms differ, the largest is given. An NQR line leaves out the hyperfine field of that order, which would split it."], "caution": "Some of these results are doubtful; see the notes after them.", "structure": {"cell": {"a": 17.664, "b": 4.509, "c": 9.414, "beta": 93.5}, "sites": [["Ba", "4i", 0.0509, 0, 0.1595], ["Ba", "4i", 0.2381, 0, 0.8244], ["Ba", "4i", 0.3983, 0, 0.4174], ["Ga", "4i", 0.2148, 0, 0.4437], ["As", "4i", 0.3902, 0, 0.0688]], "relaxed_in": "r²SCAN+rVV10", "starting_structure": "a calculated one from the Alexandria database"}, "values": {"sites": {"Ba1": {"Vzz_1e21_V_per_m2": 4.92, "asymmetry": 0.45, "isotope": "137Ba", "quadrupole_coupling_size_MHz": 28.1, "highest_NQR_line_MHz": 14.5}, "Ba2": {"Vzz_1e21_V_per_m2": 5.32, "asymmetry": 0.62, "isotope": "137Ba", "quadrupole_coupling_size_MHz": 30.3, "highest_NQR_line_MHz": 16.1}, "Ba3": {"Vzz_1e21_V_per_m2": 9.25, "asymmetry": 0.59, "isotope": "137Ba", "quadrupole_coupling_size_MHz": 52.8, "highest_NQR_line_MHz": 27.9}, "Ga": {"Vzz_1e21_V_per_m2": -1.12, "asymmetry": 0.32, "isotope": "69Ga", "quadrupole_coupling_size_MHz": 4.65, "highest_NQR_line_MHz": 2.36}, "As": {"Vzz_1e21_V_per_m2": 2.86, "asymmetry": 0.71, "Vzz_axis": "at 68° to its shortest bond (to Ba)", "isotope": "75As", "quadrupole_coupling_size_MHz": 21.5, "highest_NQR_line_MHz": 11.6}}}, "ground_state": {"method": "r²SCAN+rVV10", "program": "dft", "energy_above_hull_meV_per_atom": 84, "magnetic_order": "ferrimagnetic"}, "notes_on_the_results": {"notes": ["By Löwdin's projections, As's p orbital along the axis of Vzz holds 1.31 electrons, and the two across it 1.32 each on average. These counts move charge from anions to cations, so they compare only between sites with like neighbours, and to about 0.03 electron. In our tests an imbalance of under 0.2 electron followed the gradient poorly.", "At Ba1, Ba2, Ba3 and Ga, a coarser mesh of k-points may change the gradient by up to a quarter, or by 0.04 × 10²¹ V/m² where it is small.", "The remaining notes are on the crystal's structure and ground state.", "DFT often gives a metal weak moments that the real one lacks, so this one's may not be real."]}, "run_times": {"this_property": ["r²SCAN+rVV10 single point with electric field gradients, 2 runs (10 atoms, spin-polarised): 1.9 min (540 k-points) and 3.6 min (1,260 k-points) on 16 vCPUs (AMD EPYC).", "r²SCAN+rVV10 single point (10 atoms, 270 k-points, spin-polarised): 82 s on 16 vCPUs (AMD EPYC).", "Together these used 1.8 vCPU-hours."]}}